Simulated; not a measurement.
{"series": "Core levels after a step on hydroxylated monoclinic HfO₂(-111), with 2.3 terminal OH and 2.3 bridging OH per nm²: first a precursor of Hf binds at O–H and loses NMe₂ as HNMe₂; and in this step the grafted group loses NMe₂ as HNMe₂ to another O–H", "what_changes": "the rest of the precursor", "about": "These values are gathered from the members' own records, and the series may have further members that aren't given here. A pair of members is compared in the methods that have both. The methods disagree on it if two put it in opposite orders, each by more than any stated margin, and it's otherwise too close to tell if one is within that margin. Signs are counted likewise. A percentage is null where the mean size is within the margin. Agreement between methods doesn't show that they're right.", "quantities": [{"quantity": "Hf 4f7/2 binding energy from the clean face's vacuum level, in eV", "methods_and_checks": ["Plane-wave PAW DFT in VASP 6.6.1, as the difference of total energies with and without a core hole, corrected on a surface for the hole's periodic images. Each functional takes the same structure, which r²SCAN+rVV10 in our DFT code relaxed, mostly from a learned potential's proposal. Each element's binding energies are tied to one measured line, so the functionals' agreement on their size shows little, and it's their changes between members that test them. The runs have a frozen core, and on our test molecules r²SCAN's 2p shifts of Al, Si, P and S were on average 6 to 7% larger than all-electron PySCF's, by up to 0.6 eV, and some metals' were off by as large a share or more. A small shift whose initial- and final-state parts nearly cancel can be off by a larger one. A member with unlike atoms of an element gives the sort that its note names. Unless the quantity names an element, that atom can be of another element from one member to the next, as the one that binds comes first. Outside metals each face has its own zero, its vacuum level, so a change of binding energy between faces includes that of their potentials, and spectra wouldn't show it as it stands. Members can differ in their site and coverage, and their own records have the known errors."], "members": [{"member": "Hf(NMe₂)₄", "note": "4f7/2 of Hf in C4H12HfN2, bonded to 2 N, and to 3 O of the surface; its sort is unchecked against measurements", "r²SCAN": 20.48, "HSE06": 20.47, "PBEsol": 20.18}, {"member": "HfCp(NMe₂)₃", "note": "4f7/2 of Hf in C7H11HfN, bonded to N and 5 C, and to 4 O of the surface; its sort is unchecked against measurements", "r²SCAN": 20.84, "HSE06": 20.77, "PBEsol": 20.54}], "agreement": {"margin": 0.1, "all methods": {"on_each_member's_sign": {"agree": 2, "disagree": 0}, "on_each_pair's_order": {"agree": 1, "disagree": 0}}, "HSE06 against r²SCAN": {"on_each_member's_sign": {"agree": 2, "disagree": 0}, "on_each_pair's_order": {"agree": 1, "disagree": 0}, "mean_difference": -0.04, "mean_absolute_difference_as_percent_of_the_mean_size": 0.2, "mean_absolute_difference_in_changes_between_members_as_percent_of_their_mean_size": 16.7}, "PBEsol against r²SCAN": {"on_each_member's_sign": {"agree": 2, "disagree": 0}, "on_each_pair's_order": {"agree": 1, "disagree": 0}, "mean_difference": -0.3, "mean_absolute_difference_as_percent_of_the_mean_size": 1.5, "mean_absolute_difference_in_changes_between_members_as_percent_of_their_mean_size": 0.0}}}, {"quantity": "N 1s binding energy from the clean face's vacuum level, in eV", "methods_and_checks": ["Plane-wave PAW DFT in VASP 6.6.1, as the difference of total energies with and without a core hole, corrected on a surface for the hole's periodic images. Each functional takes the same structure, which r²SCAN+rVV10 in our DFT code relaxed, mostly from a learned potential's proposal. Each element's binding energies are tied to one measured line, so the functionals' agreement on their size shows little, and it's their changes between members that test them. The runs have a frozen core, and on our test molecules r²SCAN's 2p shifts of Al, Si, P and S were on average 6 to 7% larger than all-electron PySCF's, by up to 0.6 eV, and some metals' were off by as large a share or more. A small shift whose initial- and final-state parts nearly cancel can be off by a larger one. A member with unlike atoms of an element gives the sort that its note names. Unless the quantity names an element, that atom can be of another element from one member to the next, as the one that binds comes first. Outside metals each face has its own zero, its vacuum level, so a change of binding energy between faces includes that of their potentials, and spectra wouldn't show it as it stands. Members can differ in their site and coverage, and their own records have the known errors."], "members": [{"member": "Hf(NMe₂)₄", "note": "1s of N in C4H12HfN2, bonded to 2 C and Hf, and to Hf of the surface; its sort is unchecked against measurements", "r²SCAN": 402.78, "HSE06": 402.89, "PBEsol": 402.94}, {"member": "HfCp(NMe₂)₃", "note": "1s of N in C7H11HfN, bonded to 2 C and Hf, and to Hf of the surface; its sort is unchecked against measurements", "r²SCAN": 403.08, "HSE06": 403.16, "PBEsol": 403.24}], "agreement": {"margin": 0.1, "all methods": {"on_each_member's_sign": {"agree": 2, "disagree": 0}, "on_each_pair's_order": {"agree": 1, "disagree": 0}}, "HSE06 against r²SCAN": {"on_each_member's_sign": {"agree": 2, "disagree": 0}, "on_each_pair's_order": {"agree": 1, "disagree": 0}, "mean_difference": 0.095, "mean_absolute_difference_as_percent_of_the_mean_size": 0.0, "mean_absolute_difference_in_changes_between_members_as_percent_of_their_mean_size": 10.0}, "PBEsol against r²SCAN": {"on_each_member's_sign": {"agree": 2, "disagree": 0}, "on_each_pair's_order": {"agree": 1, "disagree": 0}, "mean_difference": 0.16, "mean_absolute_difference_as_percent_of_the_mean_size": 0.0, "mean_absolute_difference_in_changes_between_members_as_percent_of_their_mean_size": 0.0}}}, {"quantity": "C 1s binding energy from the clean face's vacuum level, in eV", "methods_and_checks": ["Plane-wave PAW DFT in VASP 6.6.1, as the difference of total energies with and without a core hole, corrected on a surface for the hole's periodic images. Each functional takes the same structure, which r²SCAN+rVV10 in our DFT code relaxed, mostly from a learned potential's proposal. Each element's binding energies are tied to one measured line, so the functionals' agreement on their size shows little, and it's their changes between members that test them. The runs have a frozen core, and on our test molecules r²SCAN's 2p shifts of Al, Si, P and S were on average 6 to 7% larger than all-electron PySCF's, by up to 0.6 eV, and some metals' were off by as large a share or more. A small shift whose initial- and final-state parts nearly cancel can be off by a larger one. A member with unlike atoms of an element gives the sort that its note names. Unless the quantity names an element, that atom can be of another element from one member to the next, as the one that binds comes first. Outside metals each face has its own zero, its vacuum level, so a change of binding energy between faces includes that of their potentials, and spectra wouldn't show it as it stands. Members can differ in their site and coverage, and their own records have the known errors."], "members": [{"member": "Hf(NMe₂)₄", "note": "1s of C in C4H12HfN2, bonded to 3 H and N; its sort is unchecked against measurements", "r²SCAN": 290.34, "HSE06": 290.39, "PBEsol": 290.27}, {"member": "HfCp(NMe₂)₃", "note": "1s of C in C7H11HfN, bonded to 3 H and N; its sort is unchecked against measurements", "r²SCAN": 290.37, "HSE06": 290.41, "PBEsol": 290.32}], "agreement": {"margin": 0.1, "all methods": {"on_each_member's_sign": {"agree": 2, "disagree": 0}, "on_each_pair's_order": {"agree": 0, "disagree": 0, "too_close_to_tell": 1}}, "HSE06 against r²SCAN": {"on_each_member's_sign": {"agree": 2, "disagree": 0}, "on_each_pair's_order": {"agree": 0, "disagree": 0, "too_close_to_tell": 1}, "mean_difference": 0.045, "mean_absolute_difference_as_percent_of_the_mean_size": 0.0, "mean_absolute_difference_in_changes_between_members_as_percent_of_their_mean_size": null}, "PBEsol against r²SCAN": {"on_each_member's_sign": {"agree": 2, "disagree": 0}, "on_each_pair's_order": {"agree": 0, "disagree": 0, "too_close_to_tell": 1}, "mean_difference": -0.06, "mean_absolute_difference_as_percent_of_the_mean_size": 0.0, "mean_absolute_difference_in_changes_between_members_as_percent_of_their_mean_size": null}}}, {"quantity": "shift from the substrate's own line, of a surface atom that the species has changed, in eV", "methods_and_checks": ["Plane-wave PAW DFT in VASP 6.6.1, as the difference of total energies with and without a core hole, corrected on a surface for the hole's periodic images. Each functional takes the same structure, which r²SCAN+rVV10 in our DFT code relaxed, mostly from a learned potential's proposal. Each element's binding energies are tied to one measured line, so the functionals' agreement on their size shows little, and it's their changes between members that test them. The runs have a frozen core, and on our test molecules r²SCAN's 2p shifts of Al, Si, P and S were on average 6 to 7% larger than all-electron PySCF's, by up to 0.6 eV, and some metals' were off by as large a share or more. A small shift whose initial- and final-state parts nearly cancel can be off by a larger one. A member with unlike atoms of an element gives the sort that its note names. Unless the quantity names an element, that atom can be of another element from one member to the next, as the one that binds comes first. Outside metals each face has its own zero, its vacuum level, so a change of binding energy between faces includes that of their potentials, and spectra wouldn't show it as it stands. Members can differ in their site and coverage, and their own records have the known errors."], "members": [{"member": "Hf(NMe₂)₄", "note": "1s of surface O bonded to Hf, and to Hf of the species; its sort is unchecked against measurements", "r²SCAN": -0.99, "HSE06": -1.02, "PBEsol": -0.98}, {"member": "HfCp(NMe₂)₃", "note": "1s of surface O bonded to Hf, and to Hf of the species; its sort is unchecked against measurements", "r²SCAN": -1.21, "HSE06": -1.26, "PBEsol": -1.17}], "agreement": {"margin": 0.1, "all methods": {"on_each_member's_sign": {"agree": 2, "disagree": 0}, "on_each_pair's_order": {"agree": 1, "disagree": 0}}, "HSE06 against r²SCAN": {"on_each_member's_sign": {"agree": 2, "disagree": 0}, "on_each_pair's_order": {"agree": 1, "disagree": 0}, "mean_difference": -0.04, "mean_absolute_difference_as_percent_of_the_mean_size": 3.6, "mean_absolute_difference_in_changes_between_members_as_percent_of_their_mean_size": 9.1}, "PBEsol against r²SCAN": {"on_each_member's_sign": {"agree": 2, "disagree": 0}, "on_each_pair's_order": {"agree": 1, "disagree": 0}, "mean_difference": 0.025, "mean_absolute_difference_as_percent_of_the_mean_size": 2.3, "mean_absolute_difference_in_changes_between_members_as_percent_of_their_mean_size": 13.6}}}]}